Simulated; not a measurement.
{"formula": "Hf(BH4)4", "space_group": "P-43m", "property": "band gap under pressure", "method": {"name": "r²SCAN+rVV10, from cells of slightly less and more volume with the shape and atoms relaxed, at 0 K", "program": "dft", "known_error": "In our tests of r²SCAN on nine mostly stiff crystals without moments, the gap's dE/d ln V was on average 1.0 eV from the measured one and its dE/dP 7 meV per GPa, though a soft crystal's error per GPa can be many times that."}, "notes": ["Its molecules, chains or layers are only weakly bound to one another, so the modulus, and any slope per GPa, is rough.", "The slopes leave out spin–orbit coupling, which can change them.", "The remaining notes are on the crystal's structure and ground state.", "In a crystal of molecules, the gap in r²SCAN+rVV10 was typically 35 to 45% narrower than by G₀W₀ in our tests."], "structure": {"cell": {"a": 5.74}, "sites": [["Hf", "1a", 0, 0, 0], ["B", "4e", 0.2293, 0.2293, 0.2293], ["H", "4e", 0.3485, 0.3485, 0.3485], ["H", "12i", 0.2606, 0.2606, 0.0171]], "relaxed_in": "r²SCAN+rVV10", "starting_structure": "a calculated one from the Materials Project"}, "values": {"gap_slope_with_pressure_meV_per_GPa": -274, "gap_slope_with_log_volume_eV": 2.26, "least_direct_gap_slope_with_log_volume_eV": 2.26, "hydrostatic_bulk_modulus_GPa": 8.2}, "ground_state": {"method": "r²SCAN+rVV10", "program": "dft", "energy_above_hull_meV_per_atom": 0, "band_gap_eV": 5.84, "band_gap_with_spin_orbit_eV": 5.8, "magnetic_order": "none"}, "notes_on_the_results": {"notes": ["With 2% less and more volume (steps of 0.02 in ln V), and the shape and atoms relaxed, the pressure changes by +0.18 and −0.15 GPa, which is a bulk modulus of 8.2 GPa.", "The r²SCAN+rVV10 gap changes by −45 meV when squeezed and by +45 meV when stretched, so dE/d ln V is 2.26 eV and dE/dP is −273.7 meV per GPa.", "The gap stays direct, so the least direct gap has nearly the same slope."]}, "run_times": {"this_property": ["r²SCAN+rVV10 relaxation in a fixed cell, 3 runs (21 atoms, 256 k-points): from 8 s (1 step) to 11 s (5 steps) on 16 vCPUs, summing to 29 s.", "r²SCAN+rVV10 single point with band energies, 3 runs (21 atoms, 54 k-points, bands at 26 k-points): 9 to 12 s each on 4 vCPUs (Intel Xeon), summing to 32 s.", "Together these used 9.9 vCPU-minutes."]}}